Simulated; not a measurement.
{"formula": "AgBiMnCl6", "space_group": "P-31c", "property": "magnetic ground state among collinear orders", "method": {"name": "r²SCAN+U+rVV10 (U = 1.7 eV on Mn)", "program": "dft", "known_error": "On oxides and halides with a U in our tests, it told rightly whether a magnet has a net moment or is an antiferromagnet in 158 of 184, missed measured ordered moments by 0.3 μB on average, and gave an order to 10 of 11 that really have none. Its competing phases and elements may have used any of our builds. Put on one zero, their energies agreed within 0.13 meV per atom in nine of ten, but about one magnetic run in fifty ended in another state."}, "notes": ["The moments are spins alone, and a site's is that within a sphere whose radius is about 0.4 of its atom's shortest bond.", "The values with spin–orbit coupling rest on a further run, with no atom moved and the spins started along c. All the others leave it out.", "In our tests on five chlorides and bromides, the gap in r²SCAN with a U was up to 1.5 eV too narrow.", "With spin–orbit coupling a gap in r²SCAN+U+rVV10 is usually too narrow, so it needn't be nearer the real one than the gap without."], "caution": "Some of these results are doubtful; see the notes after them.", "structure": {"cell": {"a": 6.663, "c": 11.822}, "sites": [["Ag", "2b", 0, 0, 0], ["Bi", "2c", "1/3", "2/3", 0.25], ["Mn", "2d", "2/3", "1/3", 0.25], ["Cl", "12i", 0.0208, 0.3558, 0.6259]], "relaxed_in": "r²SCAN+U+rVV10 (U = 1.7 eV on Mn)", "starting_structure": "a calculated one from the Alexandria database"}, "values": {"magnetic_order": "antiferromagnetic", "kind_of_order_is_decided_in_this_method": true, "net_moment_μB_per_formula_unit": 0.0, "site_moments_μB": {"Mn": [4.49, -4.49]}, "with_spin_orbit": {"sizes_of_spin_moments_μB": {"Mn": 4.49}}, "without_it_on_the_same_k_points": {"sizes_of_spin_moments_μB": {"Mn": 4.49}}, "list_of_orders": [{"order": "the ground state's order (spins opposed in none of the Mn–Mn pairs at 6.66 Å and all at 7.05 Å)", "energy_meV_per_magnetic_atom": -1.2}, {"order": "spins opposed in 2/3 of the Mn–Mn pairs at 6.66 Å and 2/3 at 7.05 Å", "energy_meV_per_magnetic_atom": -1.1}, {"order": "spins opposed in 2/3 of the Mn–Mn pairs at 6.66 Å and half at 7.05 Å", "energy_meV_per_magnetic_atom": -0.8}, {"order": "spins opposed in 2/3 of the Mn–Mn pairs at 6.66 Å and 1/3 at 7.05 Å", "energy_meV_per_magnetic_atom": -0.6}, {"order": "parallel spins", "energy_meV_per_magnetic_atom": 0}]}, "ground_state": {"method": "r²SCAN+U+rVV10", "program": "dft", "energy_above_hull_meV_per_atom": 11}, "notes_on_the_results": {"notes": ["By their coarse meshes of k-points, the list's energies can be several meV off.", "Spins are parallel out to 6.66 Å, and opposed in all of the Mn–Mn pairs at 7.05 Å and in all at 9.70 Å. The spins form alternating (001) layers, 5.9 Å apart. With its spins parallel, the net moment is 5.00 μB per formula unit, which counts the spin outside the spheres too.", "This is the lowest state found from six collinear starts. The list's distances and energies, per Mn, are from rougher runs with fewer k-points, on the structure relaxed from parallel spins. With the full k-points, and relaxed only where that promised a gain, this state lies 1.2 meV per Mn below parallel spins. Relaxing this order promised next to no gain, so its structure is the one to which the parallel start relaxed. The list leaves out further states, from −0.6 up."]}}